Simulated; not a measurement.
{"formula": "Mg2VO3(PO4)", "space_group": "Cm", "property": "refractive index and optical absorption", "method": {"name": "r²SCAN by independent particles, moved to HSE06's gap, without excitons, local fields, phonons or spin–orbit coupling", "program": "dft", "known_error": "In our tests on 54 crystals with direct gaps over 1.2 eV, it missed the refractive index measured below the gap by 3% on average, while Abbe numbers were about a quarter too high, and absorption near the edge was often only half the measured."}, "notes": ["The onsets share the error of HSE06's gap. In our tests on 35 oxides of early transition metals to which it gave over 4 eV, HSE06's gap was always wider than the measured one, mostly an edge of absorption, by 1.0 eV on average.", "The remaining notes are on the crystal's structure and ground state.", "In our tests on thirteen oxides of pentavalent V, the gap in r²SCAN was from 13% narrower than the measured one to 30% wider, and more often wider."], "values": {"refractive_index_at_long_wavelengths": 1.84, "electronic_permittivity": 3.4, "refractive_index_at_589_nm": 1.89, "refractive_index_at_589_nm_by_polarisation": {"along a": 1.85, "along b": 1.89, "perpendicular to the ab plane": 1.91}, "birefringence_at_long_wavelengths": 0.057, "birefringence_at_589_nm": 0.059, "abbe_number": 27, "onset_of_direct_absorption_at_1_per_μm_eV": 4.71, "onset_above_band_gap_eV": 0.05, "onset_of_direct_absorption_at_10_per_μm_eV": 4.81, "direct_absorption_at_589_nm_per_μm": 0, "efficiency_of_an_ideal_solar_cell_0.5_μm_thick_by_direct_absorption_percent": 0.0}, "structure": {"cell": {"a": 6.391, "b": 8.445, "c": 4.736, "beta": 103.15}, "sites": [["Mg", "4b", 0, 0.1893, 0], ["V", "2a", 0.2606, 0, 0.5975], ["P", "2a", 0.7276, 0, 0.4051], ["O", "2a", 0.1166, 0, 0.2489], ["O", "2a", 0.5243, 0, 0.5332], ["O", "2a", 0.9124, 0, 0.6813], ["O", "4b", 0.227, 0.3504, 0.2229], ["O", "4b", 0.2613, 0.169, 0.7904]], "relaxed_in": "r²SCAN", "starting_structure": "a calculated one from the Open Quantum Materials Database"}, "ground_state": {"method": "r²SCAN", "program": "dft", "energy_above_hull_meV_per_atom": 8, "magnetic_order": "none"}, "notes_on_the_results": {"notes": ["Every transition is moved up by 1.25 eV, which makes the least direct gap 4.66 eV, as in HSE06. That is also its band gap.", "The transition across r²SCAN's least direct gap, at Γ, is weak: its Kane energy 2|p|²/m is 0.03 eV, as a mean over polarisations. No transition at that point up to 3.0 eV higher has a mean Kane energy of 1 eV.", "The polarisations' onsets lie close together: their spread, from where one reaches 1 per μm to where all do, is 0.03 eV.", "Up to 12 eV, the mean ε₂, smoothed, has 5 peaks, of which the lowest in energy and the most prominent are 3.7 at 5.2 eV, 3.5 at 7.3 eV, 3.0 at 8.2 eV and 3.5 at 9.6 eV."]}, "run_times": {"this_property": ["HSE06 single point with band energies (11 atoms, 48 k-points, bands at 5 k-points): 18 s on 16 vCPUs (AMD EPYC).", "r²SCAN single point with independent-particle optics, 2 runs (11 atoms, 144 k-points): 24 s (1 k-point for the optics, 22 empty bands) and 4.0 min (35 empty bands) on 4 vCPUs (AMD EPYC).", "Together these used 22 vCPU-minutes."]}}